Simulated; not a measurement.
{"formula": "Ag3AsSe4", "space_group": "Pmn2_1", "property": "point defect", "of": {"defect": "P on Se's site", "site": ["Se", "4b", 0.2354, 0.6292, 0.4978]}, "method": {"name": "r²SCAN+rVV10 supercell at one k-point, searched from several starting structures in PBEsol, corrected for its size, and set against HSE06's band edges", "program": "VASP 6.6.1, with our DFT code for the band edges and the permittivity, and pydefect 0.10.1 for the correction", "known_error": "Twenty-four acceptors' levels were 0.26 eV from measured ones on average, and mostly too deep; formation energies were 0.5 eV off for Schottky and Frenkel pairs, nearly all in halides, and a like calculation of neutral oxygen vacancies was 0.8 eV off."}, "notes": ["Only the nearest neighbours are listed, so longer bonds may be left out.", "The remaining notes are on the crystal's structure and ground state.", "r²SCAN+rVV10 puts Cu's and Ag's filled d levels too high, so such a compound's gap is typically 0.6 to 1.1 eV too narrow, and can close."], "caution": "Some of these results are doubtful; see the notes after them.", "values": {"host_band_gap_eV": 0.92, "stable_charges": [0, -1], "further_charges_may_be_stable": true, "transition_levels": [{"charges": "0/-1", "above_valence_band_eV": null, "below_conduction_band_eV": null}], "formation_energy_with_fermi_level_at_valence_band_top_eV": {"+1": 2.06, "0": null, "-1": 2.15}, "formation_energy_with_fermi_level_in_mid_gap_eV": null, "growth_for_these_energies": {"favours_the_defect": "most", "chemical_potentials_from_elements_at_0_K_eV": {"P": -0.58, "Se": -0.05}, "in_equilibrium_with": ["the phases into which the crystal would decompose, in its place", "solid AgSe₂ (structure by analogy)", "solid Ag₃AsSe₃", "solid AgAsSe₂ (structure by analogy)", "solid Ag₇PSe₆ from the Materials Project"]}, "unpaired_electrons": {"0": 1, "-1": 0}}, "structure": {"cell": {"a": 7.97, "b": 7.409, "c": 6.664}, "sites": [["Ag", "2a", 0, 0.1627, 0], ["Ag", "4b", 0.2001, 0.2792, 0.3701], ["As", "2a", 0, 0.7996, 0.3993], ["Se", "2a", 0, 0.0755, 0.5756], ["Se", "2a", 0, 0.8132, 0.0466], ["Se", "4b", 0.2354, 0.6292, 0.4978]], "relaxed_in": "r²SCAN+rVV10", "starting_structure": "a guess, made by putting other elements into another crystal's structure, and relaxing or resizing it with learned potentials"}, "ground_state": {"method": "r²SCAN+rVV10", "program": "our DFT code", "energy_above_hull_meV_per_atom": 39, "magnetic_order": "none"}, "notes_on_the_results": {"notes": ["Charges from +1 to −1 were calculated, in a supercell of 48 atoms whose images lie 10.0 Å apart. There, at one mean-value k-point, away from Γ, VASP relaxed twelve defect structures with PBEsol, and then, with r²SCAN+rVV10, the best at each charge that the defect held. A relaxation stops, often at its first step in the second functional, once it is predicted to gain under 4 meV more in the first or 8 meV in the second, and that gain is counted. One that runs out of steps may have up to 50 meV left. The size correction (after Kumagai and Oba) uses a static permittivity of 11.7 to 12.9 by axis, from our DFT code's perturbation theory with r²SCAN. That functional gives this crystal a direct gap of only 0.43 eV, so the permittivity is a rough one, from a coarse k-mesh that avoids the points of high symmetry. Of three sites it is on the one that is lowest at a charge of −1, by 0.05 and 0.09 eV in PBEsol. Its other charges were started only there, and on another site its levels may differ.", "Aligned by the mean electrostatic potential, HSE06's valence-band top lies 0.37 eV below r²SCAN+rVV10's, and its conduction-band bottom 0.25 eV above r²SCAN+rVV10's, whose gap is 0.31 eV with the supercell's settings. Unless it is said below, a deep level stays put while those edges move, so its depth changes by that edge's shift.", "No positive state was found to be stable in the gap (though the crossing (+1/0) lies only 0.47 eV inside the valence band). It isn't clear whether one of its orbitals shifts with a band edge from r²SCAN to HSE06, which leaves its acceptor level (between 0.20 and 0.56 eV above the valence-band top) unsettled.", "At a charge of −1, it has 1 As at 2.24 Å and 3 Ag at 2.44 Å, where Se had 1 As at 2.35 Å and 3 Ag at 2.61 to 2.74 Å. At a charge of 0, with one unpaired electron and 41% of the atoms' spin on one P and one Ag, it has 1 As at 2.28 Å and 3 Ag at 2.44 Å, where Se had 1 As at 2.35 Å and 3 Ag at 2.61 to 2.74 Å.", "At a charge of +1 it or the atoms near it can rearrange, but the best such structure that was found misses being stable by 0.47 eV where it comes nearest: it has 1 As at 2.30 Å, 3 Ag at 2.43 to 2.67 Å and 1 Se at 2.55 Å, where Se had 1 As at 2.35 Å and 3 Ag at 2.61 to 2.74 Å, and one Se atom has moved 1.4 Å towards the defect's site.", "These energies put the crystal 39 meV per atom above its competing phases of other formulas, so it is taken as level with them, which narrows the chemical potentials' range or fixes them.", "At a charge of −1 the defect can capture a hole from the valence-band top, which frees 0.56 eV. Its luminescence isn't settled, since its level (0/−1) turns on whether one of its orbitals moves with a band edge, which is in doubt, so these numbers are only for information. The atoms then move, by 8.2 amu^½ Å in mass-weighted distance, and give 0.12 eV to phonons, so the emission peaks at 0.44 eV. Of that relaxation, 0.03 eV is the correction for the cell's size, mostly for the ions' polarisation beyond it. The motion and its forces are only those within the cell. By the forces that set off that motion, the phonons' mean energy is 20 meV, and so the Huang–Rhys factor is 6.2. That makes the band 0.11 eV wide at half its height in the cold, and 0.19 eV at 300 K. The two states' parabolas cross 0.40 eV up, which is the classical barrier to capture without light. Any error in HSE06's gap passes into these energies.", "These numbers aren't settled, and are only for information. With the Fermi level at the valence-band top, the formation energy came out at 1.58 eV at a charge of 0. Counted from the valence-band top, the runs put the level (0/−1) at 0.56 eV. In mid-gap the formation energy came out at 1.58 eV.", "The remaining notes are on the crystal's structure and ground state.", "An estimate puts this formula's other structure higher. It rests on a stored DFT result in our DFT code's r²SCAN, shifted by a fit to the scale of our DFT code's r²SCAN+rVV10. Only the shift depends on a structure that a learned potential relaxed."]}, "run_times": {"this_property": ["Our DFT code, r²SCAN single point, 2 runs (16 atoms): 28 s (36 k-points) and 65 s (120 k-points) on 4 vCPUs (AMD EPYC).", "Our DFT code, r²SCAN single point with band energies (16 atoms, 72 k-points, bands at 94 k-points): 37 s on 16 vCPUs (AMD EPYC).", "Our DFT code, r²SCAN single point with band energies (16 atoms, 72 k-points, bands at 11 k-points): 51 s on 4 vCPUs (AMD EPYC).", "Our DFT code, HSE06 single point with band energies (16 atoms, 54 k-points, bands at 2 k-points): 5.8 min on 16 vCPUs (AMD EPYC).", "Our DFT code, HSE06 single point (16 atoms, 54 k-points): 5.5 min on 16 vCPUs (AMD EPYC).", "Our DFT code, r²SCAN single point with band energies (16 atoms, 54 k-points, bands at 4 k-points): 28 s on 4 vCPUs (AMD EPYC).", "Our DFT code, r²SCAN DFPT permittivity and Born charges with their ground state (16 atoms, 36 k-points): 11 min on 16 vCPUs (AMD EPYC).", "Our DFT code, r²SCAN DFPT Γ-point phonons with their ground state (16 atoms, 36 k-points): 92 min on 16 vCPUs (AMD EPYC).", "pydefect, finite-size charge corrections, 12 runs: 2 to 3 s each on 4 vCPUs (AMD EPYC), summing to 27 s.", "Its runs, timed or not, include those on the perfect crystal, and any on an element, but not those behind its hull of competing phases."]}}